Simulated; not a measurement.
{"title": "HCl splitting its H–Cl bond, from starts over Ti and O, on bare tetragonal SrTiO₃(001), TiO₂-ended", "sort": "an etchant's dissociation", "process": "chemical etching, by neutral molecules or atoms in a vacuum, with no ions, light or solvent", "equation": "the surface + HCl(g) → Cl (on 1 Ti) + H (on 1 O)", "notation": "A star marks an atom that is bound to the rest of the solid, a dot a dangling bond, and (g) one molecule or atom in the gas.", "surface": "bare tetragonal SrTiO₃(001), TiO₂-ended.", "molecules": ["HCl, hydrogen chloride"], "series": [{"series": "A molecule parts over two of the surface's atoms (the proton's relay: none; the surface: bare tetragonal SrTiO₃(001), TiO₂-ended; the atoms to which its halves are drawn: Ti and O)", "what_changes": "the etchant", "here": "HCl"}, {"series": "A molecule parts over two of the surface's atoms (the etchant: HCl; the proton's relay: none; the atoms to which its halves are drawn: a cation and O)", "what_changes": "the surface and its site", "here": "bare tetragonal SrTiO₃(001), TiO₂-ended; Ti and O"}, {"series": "A molecule parts over two of the surface's atoms (the etchant: HCl; the proton's relay: none; the surface: bare tetragonal SrTiO₃(001), TiO₂-ended; the atoms to which its halves are drawn: Ti and O; the earlier steps' gas: HCl)", "what_changes": "the number of earlier steps on that atom", "here": "0"}], "method": {"slab": "The slab was cut from the bulk crystal, with 5 planes, of which the lowest 2 are held. Its back is bare and relaxed. For this record DFT relaxed all but the 40 held atoms of the slab's 104 (Sr₁₆Ti₂₄O₆₄), in a periodic cell of 11.00 by 11.00 Å at 90° (1.21 nm²) that is 25 Å high.", "dft": "Plane-wave PAW DFT, with a cutoff of 540 eV (around which the plane waves fade out), a 2×2 mesh of k-points shifted from Γ by 0.5 and 0.5 of a step, Gaussian smearing of 0.01 eV and a dipole correction. Each gas is one molecule in a box, at the same cutoff. Structures were converged on r²SCAN+rVV10's own forces, to 0.03 eV/Å unless a doubt says otherwise, by our optimiser, in which a learned potential only chooses the next point. Each energy is then a single point with a search for lower electronic states, magnetic ones included. The values in HSE06-D3(BJ), rev-vdW-DF2, RPBE and ωB97M-V are such single points on r²SCAN+rVV10's structures, and not those methods' own minima or saddles. RPBE has no dispersion term, so can put a state that dispersion binds, as it does a large adsorbed molecule, far too high.", "search": "Paths were searched with the potential PET-MAD (PET-MAD-S 1.6, learned from r²SCAN without spin), with D3(BJ) added. From 4 choices of reacting atoms it relaxed 80 poses with the bonds half made, tried to climb from 5 of them to saddles, and drove the bonds from 10 other starts, and found 10 paths, repeats included. One of the lowest paths was then tried in DFT. A lower path, or another reaction altogether, may exist. Any barrier between the gas and the path's start wasn't searched for in DFT. Beside those counts, a second search from 24 new starts, with another learned potential, offered DFT two further paths.", "zero_point_terms": "They are harmonic, from the vibrations of 11 atoms at and around the reacting bonds, with all the others held."}, "known_errors": ["This sort of step hasn't been checked against measurements. Where 17 saddles from the same search were set against experiments, mostly for small molecules on silicon and metals, r²SCAN+rVV10's energy from the gas was off by 0.38 eV on average (70% of their mean size), and too low in 16.", "In a random 44 steps with a whole barrier, a harder search from another seed moved that by a mean 0.04 eV (3%), and lowered no highest saddle by over 0.05 eV, but in two it found only a barrier 0.3 or 0.5 eV (5 or 48%) higher. Of eight with a partial or stray path, it lowered one by 1.05 eV (75% of those barriers' mean). Of 11 with no barrier, it gave a saddle in one. ", "Energies are electronic ones, extrapolated to no smearing, with no zero-point, thermal or entropy terms and no spin–orbit coupling. They hold for this slab and coverage, and the slab's size wasn't varied for this case."], "doubts": ["This slab is the plain cut of the crystal's low-temperature form, and leaves out any reconstruction of the real face."], "reacting_bonds": {"mechanism_searched": "The molecule's Cl is drawn towards Ti, but may end elsewhere. Its H is drawn towards O, but may end elsewhere.", "site_and_mechanism": "over two bonded atoms", "bonds_to_break": ["Cl105–H106"], "pairs_that_the_search_drew_together": ["Ti81–Cl105", "O101–H106"]}, "outcome": "No barrier was found along this path. DFT followed it downhill to the reacted state. It starts 0.15 eV below the reactants apart, with the gas's nearest atom 3.0 Å from one of the surface's.", "values": [{"quantity": "barrier from the path's start to its end", "definition": "No saddle was found, in r²SCAN+rVV10. The other methods didn't test that.", "eV": {"r²SCAN+rVV10": 0.0}}, {"quantity": "reaction energy", "definition": "The energy of the path's end less that of the reactants apart. It's negative where the step releases energy. The product is the minimum in which this path ends, and may not be the lowest.", "eV": {"r²SCAN+rVV10": -1.87, "HSE06-D3(BJ)": -1.97, "rev-vdW-DF2": -1.65, "RPBE": -1.3, "ωB97M-V": -1.93}, "agreement": "The slab's 4 methods with dispersion agree on the sign, and span 0.32 eV, or 17% of r²SCAN+rVV10's value. RPBE, without dispersion, has the same sign as r²SCAN+rVV10.", "zero_point_term_to_add_eV": {"r²SCAN+rVV10": 0.16}}], "notes": ["A separate search over sites and conformers found no product of this equation alone that lies more than 0.05 eV below this path's."], "states": {"about": "All of these are r²SCAN+rVV10's, unless a key names another method. An atom's number is its place in the cell, and a bonded neighbour is any atom within about 1.3 times the sum of the covalent radii, which at a saddle can be a mere contact. Energies count from the surface before the step, with any arriving gas far away. Stiff vibrations are the harmonic ones above 1300 cm⁻¹, of the atoms around the reacting bonds alone. A slab's gap and edges are those of the whole thin slab at its k-points, surface states and underside included, so they aren't the material's own. Those points omit Γ, so they can overstate even the slab's gap, and serve only to compare states. Where a molecule has no bound empty level, its LUMO is a state of its box. The dipole is the whole cell's, and is positive where its positive end is on top.", "in_order": [{"state": "the surface before the step", "is": "a minimum", "bonded_neighbours_Å": {"Ti81": "O89 1.85, O77 1.85, O101 1.86, O97 2.04, O93 2.05", "O101": "Ti81 1.86, Ti86 2.04, Sr66 2.61, Sr69 2.73"}, "bader_charges_e": {"Ti81": 2.29, "O101": -1.25}, "gap_eV": {"r²SCAN+rVV10": 1.88, "HSE06-D3(BJ)": 3.03}, "band_edges_from_the_vacuum_eV": {"r²SCAN+rVV10": {"highest_filled": -5.65, "lowest_empty": -3.76}, "HSE06-D3(BJ)": {"highest_filled": -6.31, "lowest_empty": -3.28}}, "dipole_e_Å": 0.0}, {"state": "the arriving gas", "is": "a molecule of HCl", "lengths_Å": {"Cl105–H106": 1.28}, "stiff_vibrations_per_cm": [2974], "bonded_neighbours_Å": {"Cl105": "H106 1.28", "H106": "Cl105 1.28"}, "bader_charges_e": {"Cl105": -0.29, "H106": 0.29}, "homo_lumo_gap_eV": {"r²SCAN+rVV10": 7.77, "HSE06-D3(BJ)": 8.29}}, {"state": "the path's start", "is": "no minimum, but the point from which DFT's free relaxation began, as the potential's search placed it", "energy_eV": -0.15, "lengths_Å": {"Cl105–H106": 1.28, "Ti81–Cl105": 3.95, "O101–H106": 3.01}}, {"state": "the path's end", "is": "a minimum", "energy_eV": -1.87, "lengths_Å": {"Cl105–H106": 2.92, "Ti81–Cl105": 2.27, "O101–H106": 0.97}, "stiff_vibrations_per_cm": [3708], "bonded_neighbours_Å": {"Ti81": "O89 1.82, O97 1.83, O93 2.12, O77 2.19, O101 2.21, Cl105 2.27", "O101": "H106 0.97, Ti86 2.09, Ti81 2.21, Sr66 2.70, Sr69 3.00", "Cl105": "Ti81 2.27", "H106": "O101 0.97"}, "bader_charges_e": {"Ti81": 2.28, "O101": -1.29, "Cl105": -0.63, "H106": 0.59, "sum over the atoms from the gas": -0.04}, "gap_eV": {"r²SCAN+rVV10": 1.87, "HSE06-D3(BJ)": 3.02}, "dipole_e_Å": -0.41}]}, "structures": {"about": "Positions in Å of the reacting groups and the atoms that hold them, with the vacuum along +z. The minima and saddles are r²SCAN+rVV10's. The slab is periodic in its plane, so two bonded atoms may be printed a cell apart.", "the path's start": "Sr66 2.72 5.47 11.96; Sr69 -0.02 2.73 11.95; O77 2.74 2.77 11.86; Ti81 2.67 2.74 13.72; Ti86 -0.08 5.50 13.70; O89 1.42 1.38 13.78; O93 4.19 4.13 13.76; O97 4.16 1.37 13.79; O101 1.43 4.13 13.84; Cl105 2.08 3.34 17.58; H106 1.34 4.09 16.85", "the path's end": "Sr66 2.73 5.44 11.92; Sr69 0.03 2.72 11.96; O77 2.70 2.82 11.85; Ti81 2.82 2.54 14.01; Ti86 -0.14 5.55 13.70; O89 1.40 1.44 13.74; O93 4.19 4.13 13.71; O97 4.16 1.34 13.67; O101 1.50 4.30 14.04; Cl105 2.97 2.67 16.28; H106 2.10 4.86 14.55"}, "run_times": ["search for the step's paths with the learned potential PET-MAD and D3(BJ) (106 atoms): 501 s on 16 vCPUs (AMD EPYC).", "starts for a second search with the learned potential PET-MAD and D3(BJ) (106 atoms): 333 s on 8 vCPUs (AMD EPYC).", "searches for saddles and their ends with a learned potential, and not DFT (106 atoms): 19 s on one shared H100.", "single points on a second search's paths with the learned potential PET-MAD and D3(BJ) (106 atoms): 112 s on 4 vCPUs (AMD EPYC).", "r²SCAN+rVV10 relaxation, with the learned potential PET-MAD choosing the steps, 5 runs (104 to 106 atoms): 83 to 686 s each on 16 vCPUs (AMD EPYC, Intel Xeon, Intel Xeon 6975P-C).", "r²SCAN+rVV10 single point, with a search for lower electronic states, 7 runs (104 to 106 atoms): 233 to 686 s each on 16 vCPUs (AMD EPYC, AMD EPYC 9755, Intel Xeon).", "r²SCAN+rVV10 relaxation of a molecule in the DFT code, with the learned potential PET-MAD choosing the steps (2 atoms): 11 s on 8 vCPUs (AMD EPYC).", "r²SCAN+rVV10 single point of a molecule in the DFT code, with a search for lower electronic states (2 atoms): 15 s on 8 vCPUs (AMD EPYC).", "r²SCAN+rVV10 search for saddles and their ends in the DFT code, with the learned potential PET-MAD choosing the steps (106 atoms): 751 s on 16 vCPUs (Intel Xeon).", "search for the lowest product with the learned potential PET-MAD and D3(BJ) (106 atoms): 453 s on 16 vCPUs (AMD EPYC).", "rev-vdW-DF2 single point of a molecule in the DFT code, with a search for lower electronic states (2 atoms): 12 s on 8 vCPUs (AMD EPYC).", "RPBE single point of a molecule in the DFT code, with a search for lower electronic states (2 atoms): 6 s on 8 vCPUs (AMD EPYC).", "HSE06-D3(BJ) single point of a molecule in the DFT code, with a search for lower electronic states (2 atoms): 14 s on 8 vCPUs (AMD EPYC).", "ωB97M-V single point of a molecule in the DFT code, with a search for lower electronic states (2 atoms): 33 s on 8 vCPUs (AMD EPYC).", "rev-vdW-DF2 single point, with a search for lower electronic states, 2 runs (104 to 106 atoms): 107 to 371 s each on 16 vCPUs (AMD EPYC, Intel Xeon).", "RPBE single point, with a search for lower electronic states, 2 runs (104 to 106 atoms): 116 s each on 16 vCPUs (Intel Xeon).", "HSE06-D3(BJ) single point, with a search for lower electronic states, 2 runs (104 to 106 atoms): 966 to 2,440 s each on 16 vCPUs (AMD EPYC 9R45, Intel Xeon).", "ωB97M-V single point, with a search for lower electronic states, 2 runs (104 to 106 atoms): 5,999 to 7,190 s each on 16 vCPUs (AMD EPYC 9755, Intel Xeon).", "r²SCAN+rVV10 force constants by finite differences in the DFT code, 2 runs (104 to 106 atoms): 1,084 to 1,133 s each on 16 vCPUs (AMD EPYC, Intel Xeon).", "r²SCAN+rVV10 force constants by finite differences in the DFT code (2 atoms): 27 s on 8 vCPUs (AMD EPYC)."]}